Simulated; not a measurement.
{"formula": "HfSnSe3", "space_group": "Pnma", "property": "infrared spectrum", "method": {"name": "r²SCAN+rVV10, from the harmonic vibrations at Γ and the Born charges, with the response to a field in r²SCAN", "program": "dft", "known_error": "In our tests of r²SCAN on 200 measured infrared and Raman lines of 41 crystals, half of the frequencies were within 1.6% and nine in ten within 7%, soft ones worst, but no intensity was compared with a measurement."}, "notes": ["By symmetry, the optical modes are 10Ag + 5B1g + 10B2g + 5B3g, seen in Raman spectra alone; 9B1u + 4B2u + 9B3u, seen in infrared spectra alone; and 5Au, seen in neither.", "Only a few kinds of bond are examined in naming a mode's motion, so it may also stretch others.", "The lines are at their harmonic, transverse frequencies. Stability away from Γ wasn't calculated. Intensities are areas, averaged over directions and for a mole of the formula as it's written. A relative one has the largest as 100, and is null where symmetry forbids the line. Brackets give the direction of the field that is absorbed. Only the main shares of the kinetic energy are given.", "The values leave out spin–orbit coupling."], "caution": "The crystal's structure or ground state is in some doubt; see the notes after the results.", "values": {"infrared_active_lines": 22, "strongest_line_cm-1": 113, "its_intensity_km_per_mol": 600, "total_intensity_km_per_mol": 1360, "highest_polar_longitudinal_frequency_cm-1": 223, "lines": [{"frequency_cm-1": 23, "symmetry": "Au", "relative_intensity": null, "raman_active": false, "kinetic_energy": "Se 42%, Hf 38%, Sn 20%"}, {"frequency_cm-1": 25, "symmetry": "B1u (∥ c)", "relative_intensity": 0, "raman_active": false, "kinetic_energy": "Se 41%, Hf 36%, Sn 23%"}, {"frequency_cm-1": 34, "symmetry": "B3u (∥ a)", "relative_intensity": 0, "raman_active": false, "kinetic_energy": "Sn 71%, Se 27%"}, {"frequency_cm-1": 37, "symmetry": "Ag", "relative_intensity": null, "raman_active": true, "kinetic_energy": "Sn 60%, Se 37%"}, {"frequency_cm-1": 40, "symmetry": "B2g", "relative_intensity": null, "raman_active": true, "kinetic_energy": "Sn 50%, Se 41%"}, {"frequency_cm-1": 42, "symmetry": "B1u (∥ c)", "relative_intensity": 4, "raman_active": false, "kinetic_energy": "Sn 48%, Se 32%, Hf 20%"}, {"frequency_cm-1": 43, "symmetry": "B1g", "relative_intensity": null, "raman_active": true, "kinetic_energy": "Sn 43%, Se 31%, Hf 26%"}, {"frequency_cm-1": 46, "symmetry": "B3g", "relative_intensity": null, "raman_active": true, "kinetic_energy": "Sn 42%, Hf 29%, Se 29%"}, {"frequency_cm-1": 49, "symmetry": "B3u (∥ a)", "relative_intensity": 0, "raman_active": false, "kinetic_energy": "Hf 55%, Se 41%"}, {"frequency_cm-1": 49, "symmetry": "B2g", "relative_intensity": null, "raman_active": true, "kinetic_energy": "Hf 57%, Se 27%, Sn 16%"}, {"frequency_cm-1": 52, "symmetry": "Ag", "relative_intensity": null, "raman_active": true, "kinetic_energy": "Hf 59%, Se 24%, Sn 18%"}, {"frequency_cm-1": 55, "symmetry": "Au", "relative_intensity": null, "raman_active": false, "kinetic_energy": "Sn 49%, Hf 30%, Se 21%"}, {"frequency_cm-1": 56, "symmetry": "B2u (∥ b)", "relative_intensity": 2, "raman_active": false, "kinetic_energy": "Sn 45%, Hf 35%, Se 20%"}, {"frequency_cm-1": 59, "symmetry": "Ag", "relative_intensity": null, "raman_active": true, "kinetic_energy": "Sn 46%, Se 31%, Hf 23%"}, {"frequency_cm-1": 59, "symmetry": "B1g", "relative_intensity": null, "raman_active": true, "kinetic_energy": "Hf 58%, Sn 28%"}, {"frequency_cm-1": 60, "symmetry": "B3g", "relative_intensity": null, "raman_active": true, "kinetic_energy": "Hf 55%, Sn 30%, Se 15%"}, {"frequency_cm-1": 70, "symmetry": "B2g", "relative_intensity": null, "raman_active": true, "kinetic_energy": "Sn 58%, Se 31%"}, {"frequency_cm-1": 91, "symmetry": "B3u (∥ a)", "relative_intensity": 0, "raman_active": false, "kinetic_energy": "Sn 45%, Se 32%, Hf 23%"}, {"frequency_cm-1": 95, "symmetry": "B1u (∥ c)", "relative_intensity": 1, "raman_active": false, "kinetic_energy": "Sn 46%, Se 34%, Hf 20%"}, {"frequency_cm-1": 105, "symmetry": "B2g", "relative_intensity": null, "raman_active": true, "kinetic_energy": "Hf 52%, Se 38%"}, {"frequency_cm-1": 106, "symmetry": "Ag", "relative_intensity": null, "raman_active": true, "kinetic_energy": "Hf 42%, Se 40%, Sn 18%"}, {"frequency_cm-1": 111, "symmetry": "Au", "relative_intensity": null, "raman_active": false, "kinetic_energy": "Se 66%, Hf 32%", "motion": "stretches Hf–Se"}, {"frequency_cm-1": 113, "symmetry": "B2u (∥ b)", "relative_intensity": 100, "raman_active": false, "kinetic_energy": "Se 64%, Hf 32%", "motion": "stretches Hf–Se"}, {"frequency_cm-1": 121, "symmetry": "B3g", "relative_intensity": null, "raman_active": true, "kinetic_energy": "Se 84%, Hf 15%", "motion": "stretches Hf–Se"}, {"frequency_cm-1": 122, "symmetry": "B1g", "relative_intensity": null, "raman_active": true, "kinetic_energy": "Se 83%, Hf 16%", "motion": "stretches Hf–Se"}, {"frequency_cm-1": 133, "symmetry": "B3u (∥ a)", "relative_intensity": 5, "raman_active": false, "kinetic_energy": "Se 79%", "motion": "stretches Sn–Se"}, {"frequency_cm-1": 136, "symmetry": "B1u (∥ c)", "relative_intensity": 15, "raman_active": false, "kinetic_energy": "Se 75%", "motion": "stretches Sn–Se"}, {"frequency_cm-1": 139, "symmetry": "Ag", "relative_intensity": null, "raman_active": true, "kinetic_energy": "Se 85%", "motion": "stretches Sn–Se"}, {"frequency_cm-1": 145, "symmetry": "B2u (∥ b)", "relative_intensity": 0, "raman_active": false, "kinetic_energy": "Se 96%", "motion": "stretches Hf–Se"}, {"frequency_cm-1": 146, "symmetry": "B2g", "relative_intensity": null, "raman_active": true, "kinetic_energy": "Se 83%, Sn 16%", "motion": "stretches Sn–Se"}, {"frequency_cm-1": 146, "symmetry": "Au", "relative_intensity": null, "raman_active": false, "kinetic_energy": "Se 99%", "motion": "stretches Hf–Se"}, {"frequency_cm-1": 148, "symmetry": "B1g", "relative_intensity": null, "raman_active": true, "kinetic_energy": "Se 89%"}, {"frequency_cm-1": 150, "symmetry": "B3g", "relative_intensity": null, "raman_active": true, "kinetic_energy": "Se 94%", "motion": "stretches Hf–Se"}, {"frequency_cm-1": 153, "symmetry": "B2u (∥ b)", "relative_intensity": 15, "raman_active": false, "kinetic_energy": "Se 75%, Sn 25%", "motion": "stretches Sn–Se"}, {"frequency_cm-1": 153, "symmetry": "Au", "relative_intensity": null, "raman_active": false, "kinetic_energy": "Se 72%, Sn 28%", "motion": "stretches Sn–Se"}, {"frequency_cm-1": 155, "symmetry": "B3g", "relative_intensity": null, "raman_active": true, "kinetic_energy": "Se 78%, Sn 22%", "motion": "stretches Sn–Se"}, {"frequency_cm-1": 156, "symmetry": "B1g", "relative_intensity": null, "raman_active": true, "kinetic_energy": "Se 82%, Sn 17%", "motion": "stretches Sn–Se"}, {"frequency_cm-1": 160, "symmetry": "B1u (∥ c)", "relative_intensity": 8, "raman_active": false, "kinetic_energy": "Se 67%, Hf 22%", "motion": "stretches Hf–Se"}, {"frequency_cm-1": 165, "symmetry": "B3u (∥ a)", "relative_intensity": 42, "raman_active": false, "kinetic_energy": "Se 71%, Hf 20%", "motion": "stretches Hf–Se"}, {"frequency_cm-1": 166, "symmetry": "Ag", "relative_intensity": null, "raman_active": true, "kinetic_energy": "Se 90%", "motion": "stretches Hf–Se"}, {"frequency_cm-1": 168, "symmetry": "B3u (∥ a)", "relative_intensity": 12, "raman_active": false, "kinetic_energy": "Se 90%", "motion": "stretches Hf–Se"}, {"frequency_cm-1": 169, "symmetry": "B2g", "relative_intensity": null, "raman_active": true, "kinetic_energy": "Se 89%", "motion": "stretches Hf–Se"}, {"frequency_cm-1": 177, "symmetry": "B1u (∥ c)", "relative_intensity": 0, "raman_active": false, "kinetic_energy": "Se 97%", "motion": "stretches Hf–Se"}, {"frequency_cm-1": 178, "symmetry": "Ag", "relative_intensity": null, "raman_active": true, "kinetic_energy": "Se 71%, Hf 16%", "motion": "stretches Hf–Se"}, {"frequency_cm-1": 180, "symmetry": "B2g", "relative_intensity": null, "raman_active": true, "kinetic_energy": "Se 64%, Sn 23%", "motion": "stretches Sn–Se and Hf–Se"}, {"frequency_cm-1": 193, "symmetry": "B3u (∥ a)", "relative_intensity": 2, "raman_active": false, "kinetic_energy": "Se 81%", "motion": "stretches Hf–Se"}, {"frequency_cm-1": 194, "symmetry": "Ag", "relative_intensity": null, "raman_active": true, "kinetic_energy": "Se 67%, Hf 19%", "motion": "stretches Hf–Se"}, {"frequency_cm-1": 194, "symmetry": "B1u (∥ c)", "relative_intensity": 0, "raman_active": false, "kinetic_energy": "Se 95%", "motion": "stretches Hf–Se"}, {"frequency_cm-1": 196, "symmetry": "B2g", "relative_intensity": null, "raman_active": true, "kinetic_energy": "Se 98%", "motion": "stretches Hf–Se"}, {"frequency_cm-1": 200, "symmetry": "Ag", "relative_intensity": null, "raman_active": true, "kinetic_energy": "Se 95%", "motion": "stretches Hf–Se"}, {"frequency_cm-1": 202, "symmetry": "B3u (∥ a)", "relative_intensity": 0, "raman_active": false, "kinetic_energy": "Se 79%", "motion": "stretches Hf–Se and Sn–Se"}, {"frequency_cm-1": 203, "symmetry": "B1u (∥ c)", "relative_intensity": 2, "raman_active": false, "kinetic_energy": "Se 57%, Hf 31%", "motion": "stretches Hf–Se"}, {"frequency_cm-1": 206, "symmetry": "B2g", "relative_intensity": null, "raman_active": true, "kinetic_energy": "Se 65%, Sn 24%", "motion": "stretches Sn–Se and Hf–Se"}, {"frequency_cm-1": 207, "symmetry": "Ag", "relative_intensity": null, "raman_active": true, "kinetic_energy": "Se 61%, Hf 28%", "motion": "stretches Hf–Se"}, {"frequency_cm-1": 209, "symmetry": "B1u (∥ c)", "relative_intensity": 15, "raman_active": false, "kinetic_energy": "Se 57%, Hf 25%, Sn 18%", "motion": "stretches Hf–Se and Sn–Se"}, {"frequency_cm-1": 211, "symmetry": "B2g", "relative_intensity": null, "raman_active": true, "kinetic_energy": "Se 64%, Hf 36%", "motion": "stretches Hf–Se"}, {"frequency_cm-1": 222, "symmetry": "B3u (∥ a)", "relative_intensity": 0, "raman_active": false, "kinetic_energy": "Se 56%, Hf 37%", "motion": "stretches Hf–Se"}]}, "structure": {"cell": {"a": 9.642, "b": 3.829, "c": 14.541}, "sites": [["Hf", "4c", 0.1577, 0.25, 0.0504], ["Sn", "4c", 0.0502, 0.25, 0.6664], ["Se", "4c", 0.0175, 0.25, 0.8912], ["Se", "4c", 0.1723, 0.25, 0.4906], ["Se", "4c", 0.2646, 0.25, 0.218]], "relaxed_in": "r²SCAN+rVV10", "starting_structure": "a calculated one from the Alexandria database"}, "ground_state": {"method": "r²SCAN+rVV10", "program": "dft", "energy_above_hull_meV_per_atom": 1, "magnetic_order": "none"}, "notes_on_the_results": {"notes": ["The Born charges, as means over directions and each element's atoms, are 4.75 for Hf, 2.67 for Sn and −2.47 for Se. A line's dipole needn't follow from the mean Born charges, since their principal values run from 2.11 to 6.84 for Hf and from −3.74 to −1.34 for Se.", "The remaining notes are on the crystal's structure and ground state.", "At its size, the gap in r²SCAN+rVV10 is typically 20 to 40% too narrow, by our tests, and can be under half the real one."]}, "run_times": {"this_property": ["r²SCAN+rVV10 finite-difference Γ-point phonons with their ground state (20 atoms, 48 k-points): 2.6 min on 16 vCPUs (AMD EPYC).", "r²SCAN DFPT permittivity and Born charges with their ground state (20 atoms, 48 k-points, 240-point k-mesh for the density and further k-points of its own for the field's response): 19 min on 16 vCPUs (Intel Xeon).", "Together these used 5.9 vCPU-hours."]}}